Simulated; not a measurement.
{"formula": "SrPbO3", "space_group": "Pnma", "property": "relaxed structure and ground state", "method": {"name": "SCAN", "program": "VASP 6.6.1", "in_general": "The crystal is relaxed with density functional theory in VASP, a plane-wave PAW code, using SCAN, a meta-GGA functional, with spin. DFT starts from a learned potential's guess (PET-MAD or PET-OMat) where that lies near the starting structure, and from the starting structure too where the guess goes far. A few collinear magnetic orders are tried wherever a moment survives, and the relaxation keeps the starting symmetry unless such an order lowers it. All this is at 0 K, for perfectly ordered crystals, without zero-point energy, spin–orbit coupling, a Hubbard U or long-range dispersion forces. VASP gives the energies, forces and stresses, and our own optimiser moves the atoms and the cell, with the stress corrected for the finite cutoff."}, "values": {"volume_Å3_per_atom": 14.72, "density_g_per_cm3": 7.74, "formation_energy_eV_per_atom": -1.859, "band_gap_eV": 0.93, "least_direct_gap_eV": 0.93, "magnetic_order": "none"}, "structure": {"cell": {"a": 6.02, "b": 8.339, "c": 5.863}, "sites": [["Sr", "4c", 0.053, 0.25, 0.4869], ["Pb", "4a", 0, 0, 0], ["O", "4c", 0.465, 0.25, 0.5985], ["O", "8d", 0.2019, 0.5508, 0.6985]], "relaxed_in": "SCAN", "starting_structure": "a measured one from the Crystallography Open Database", "before_relaxation": {"space_group": "Pnma", "cell": {"a": 5.964, "b": 8.32, "c": 5.86}, "sites": [["Sr", "4c", 0.0453, 0.25, 0.4879], ["Pb", "4a", 0, 0, 0], ["O", "4c", 0.4654, 0.25, 0.6129], ["O", "8d", 0.204, 0.553, 0.7046]]}}, "measured": ["Measured at an unlisted temperature: a = 5.964 Å, b = 8.320 Å and c = 5.860 Å (Zeitschrift für Naturforschung B 30, 277, 1975; COD 2002889). The relaxed volume is 1.2% larger. In the measured cell, the relaxed fractional coordinates put every atom within 0.09 Å of its measured place."], "notes_on_the_results": {"notes": ["Relaxed SrPbO₃: space group Pnma, 20 atoms in the primitive cell, 14.72 Å³ per atom, 7.74 g/cm³", "Neighbours: Sr has 8 O at 2.49 to 2.94 Å [1 more O at 3.47 Å]. Pb has 6 O (2 at 2.17, 2 at 2.18 and 2 at 2.19 Å) [PbO₆ octahedron]. O1 has 2 Pb at 2.17 Å (147° apart) and 2 Sr at 2.49 and 2.56 Å. O2 has 2 Pb at 2.18 and 2.19 Å (148° apart) and 3 Sr (1 at 2.51, 1 at 2.79 and 1 at 2.94 Å). The shortest Sr–Pb distance is 3.40 Å.", "Formation energy: −1.859 eV per atom, from fcc Sr (space group Fm-3m, ferromagnetic in SCAN, unlike the real metal), fcc Pb (space group Fm-3m) and O₂ molecules.", "Magnetism: no moments survive from a start with parallel spins.", "Band gap (SCAN): 0.93 eV, direct, at Γ."]}, "run_times": {"this_calculation": ["VASP, SCAN single point, 2 runs (20 atoms): 9.3 min (3×3×3 k-mesh, spin-polarised, light settings) and 11 min (72 k-points) on 4 vCPUs (AMD EPYC).", "The learned potential PET-OMat, finite-difference Hessian to precondition DFT's relaxation (20 atoms): 12 s on 4 vCPUs (AMD EPYC).", "VASP, SCAN relaxation (20 atoms, 36 k-points, 6 steps): 14 min on 16 vCPUs (AMD EPYC).", "VASP, SCAN single point with band energies (20 atoms, 72 k-points, bands at 121 k-points): 18 min on 16 vCPUs (AMD EPYC).", "Together these used 10 vCPU-hours."]}}